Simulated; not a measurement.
{"formula": "Nb2Co2GaSb", "space_group": "I-42d", "property": "Seebeck coefficient against doping and temperature", "of": {"carriers": "electrons"}, "method": {"name": "Boltzmann equation at a constant relaxation time, on r²SCAN's bands with spin–orbit coupling", "program": "The DFT code and BoltzTraP2 26.3.1", "known_error": "In our tests on 18 doped crystals with gaps under 1 eV in r²SCAN, it missed 76 measured coefficients by 24 μV/K in the median, and nine in ten by under 100."}, "notes": ["BoltzTraP2 interpolated the bands from 115 k-points that symmetry leaves distinct, and misses further points near the edges by about 2 meV.", "In an intermetallic compound of a transition metal, HSE06 can make the gap far too wide.", "Each mass is that of one parabolic band with as many electrons and the same conductivity or Seebeck coefficient. Those are of the electrons alone, and count the undoped crystal's own among them.", "The values without an axis are for grains of all orientations side by side.", "While one sign of carrier conducts, the coefficient depends on how the relaxation time changes with energy, and not on its length. The second set of values has scattering in proportion to the density of states, which in doped crystals missed measurements by more, nearly always falling short, and sometimes had the wrong sign.", "Doping only moves the Fermi level in the static crystal's bands, which is crude at 10²¹ per cm³. Phonon drag and polarons are left out, and whether the crystal can be so doped or so heated isn't calculated.", "The remaining notes are on the crystal's structure and ground state.", "r²SCAN puts the magnetic metals Cr, Fe and Co too low in energy beside many of their compounds, so one that has been made can seem unstable, most of all where that element is among its competing phases.", "In an intermetallic compound, boride, carbide or silicide of a transition metal, the gap in r²SCAN can be too wide as well as too narrow."], "caution": "Some of these results are doubtful; see the notes after them.", "structure": {"cell": {"a": 5.817, "c": 11.602}, "sites": [["Nb", "8c", 0, 0, 0.2428], ["Co", "8d", 0.2483, 0.25, 0.125], ["Ga", "4a", 0, 0, 0], ["Sb", "4b", 0, 0, 0.5]], "relaxed_in": "r²SCAN", "starting_structure": "a calculated one from the Open Quantum Materials Database"}, "values": {"net_doping_per_cm3": [1e+18, 1e+19, 1e+20, 1e+21], "seebeck_coefficient_microvolt_per_K": {"300 K": [-527, -337, -190, -96], "600 K": [-704, -507, -318, -157], "900 K": [-400, -568, -382, -200]}, "seebeck_coefficient_with_scattering_by_density_of_states_microvolt_per_K": {"300 K": [-390, -200, -49, -43], "600 K": [-548, -352, -169, -70], "900 K": [-252, -434, -254, -108]}, "seebeck_coefficient_by_axis_microvolt_per_K": {"a": {"300 K": [-517, -327, -184, -100], "600 K": [-704, -507, -320, -162], "900 K": [-395, -572, -387, -205]}, "c": {"300 K": [-564, -370, -205, -85], "600 K": [-703, -505, -312, -140], "900 K": [-416, -556, -369, -184]}}, "conductivity_over_relaxation_time_1e18_per_ohm_m_s": {"300 K": [0.041, 0.39, 3.2, 23], "600 K": [0.026, 0.26, 2.5, 21], "900 K": [0.041, 0.22, 2.1, 19]}, "conductivity_over_relaxation_time_by_axis_1e18_per_ohm_m_s": {"a": {"300 K": [0.048, 0.46, 3.5, 25], "600 K": [0.029, 0.29, 2.8, 24], "900 K": [0.046, 0.24, 2.4, 22]}, "c": {"300 K": [0.027, 0.27, 2.5, 19], "600 K": [0.02, 0.2, 1.9, 16], "900 K": [0.029, 0.16, 1.6, 14]}}, "undoped_seebeck_coefficient_microvolt_per_K": {"600 K": 20, "900 K": -73}, "undoped_seebeck_coefficient_with_scattering_by_density_of_states_microvolt_per_K": {"600 K": 156, "900 K": 37}, "undoped_seebeck_coefficient_by_axis_microvolt_per_K": {"a": {"600 K": 61, "900 K": -65}, "c": {"600 K": -122, "900 K": -102}}, "undoped_conductivity_over_relaxation_time_1e18_per_ohm_m_s": {"600 K": 0.00065, "900 K": 0.034}, "undoped_conductivity_over_relaxation_time_by_axis_1e18_per_ohm_m_s": {"a": {"600 K": 0.00076, "900 K": 0.039}, "c": {"600 K": 0.00043, "900 K": 0.024}}, "undoped_carriers_of_each_sign_per_cm3": {"600 K": 1.2e+16, "900 K": 8.6e+17}, "fermi_level_above_the_conduction_band_bottom_eV": {"300 K": [-0.08, -0.02, 0.05, 0.16], "600 K": [-0.26, -0.14, -0.02, 0.13], "900 K": [-0.44, -0.29, -0.11, 0.09]}, "conductivity_mass_in_electron_masses": {"300 K": [0.69, 0.71, 0.89, 1.2], "600 K": [1.1, 1.1, 1.1, 1.3], "900 K": [1.3, 1.3, 1.3, 1.5]}, "seebeck_mass_in_electron_masses": {"300 K": [1.3, 1.4, 1.9, 3.4], "600 K": [2.6, 2.6, 2.7, 3.3], "900 K": [3.0, 3.0, 3.0, 3.2]}, "highest_power_factor_over_relaxation_time_1e10_W_per_m_K2_s": {"300 K": 22, "600 K": 52, "900 K": 77}, "doping_at_that_power_factor_per_cm3": {"300 K": 8e+20, "600 K": 1e+21, "900 K": 1e+21}, "seebeck_coefficient_at_that_power_factor_microvolt_per_K": {"300 K": -105, "600 K": -157, "900 K": -200}, "gap_of_these_bands_eV": 0.96}, "ground_state": {"method": "r²SCAN", "program": "dft", "energy_above_hull_meV_per_atom": 15, "magnetic_order": "none"}, "notes_on_the_results": {"notes": ["The undoped crystal's own electrons and holes change the coefficient by 10 μV/K or more up to 10¹⁹ per cm³ at 900 K, and the second set's often at heavier doping and lower temperature too. Those values hang on the gap, and on giving electrons and holes the same relaxation time. HSE06 gives these bands a gap of 1.22 eV.", "The bands have a gap of 0.96 eV, against a gap of 0.98 eV without spin–orbit coupling.", "Within 0.3 eV of their bottom, the conduction bands have minima at Γ (one valley), at the zone-boundary point k = (0, 0, 1) (one valley, shared by 2 bands, 0.02 eV higher), at Γ (one valley, 0.09 eV higher) and at the zone-boundary point k = (0, 0, 1) (one valley, shared by 2 bands, 0.09 eV higher). Here k is in the reciprocal axes of the conventional cell. Valleys with a barrier of under 15 meV between them count as one.", "The undoped values hang on the gap, and the coefficient above all on the assumption that electrons and holes have the same relaxation time. At 900 K the two sets disagree even in its sign, so the bands alone don't settle it. At 600 K they hold only for a perfect crystal, since a real one's defects can outnumber so few carriers. At 300 K the gap is too wide for the sums to give them.", "The highest power factor is sought among the dopings of 10¹⁷ to 10²¹ per cm³ that give the coefficient the carriers' own sign, and leave the Fermi level within 0.5 eV of the gap. At 600 and 900 K it is still rising at one of those limits.", "The remaining notes are on the crystal's structure and ground state.", "The crystal lies 15 meV per atom above another structure of this formula, one from our own calculations in space group R3m."]}, "run_times": {"this_property": ["r²SCAN+SOC single point with band energies, 3 runs (12 atoms, 5×5×5 k-mesh): from 36 s (bands at 27 k-points) to 96 s (bands at 79 k-points) on 16 vCPUs (Intel Xeon), summing to 2.9 min.", "BoltzTraP2, band interpolation and Boltzmann transport (12 atoms, 36 bands, 115 irreducible k-points): 6 s on 4 vCPUs (AMD EPYC).", "BoltzTraP2, band interpolation and search for valleys (12 atoms, 36 bands, 115 irreducible k-points): 2 s on 4 vCPUs (AMD EPYC).", "Together these used 46 vCPU-minutes."]}}